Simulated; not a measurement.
{"formula": "C6H18Cl4P2W", "space_group": "P2_1/c", "property": "magnetic ground state among collinear orders", "method": {"name": "r²SCAN+rVV10", "program": "dft", "known_error": "On insulators without a U in our tests, it told rightly whether a magnet has a net moment or is an antiferromagnet in 124 of 135, missed measured ordered moments by 0.4 μB on average, and gave an order to 9 of 22 that really have none. Its competing phases and elements may have used any of our builds. Put on one zero, their energies agreed within 0.13 meV per atom in nine of ten, but about one magnetic run in fifty ended in another state."}, "notes": ["The moments are spins alone, and a site's is that within a sphere whose radius is about 0.4 of its atom's shortest bond.", "A label such as Cl1 counts that element's sites, in the structure's order.", "The values with spin–orbit coupling rest on a further run, with no atom moved and the spins started along c. All the others leave it out.", "Without a U, the gap in r²SCAN+rVV10 of a compound with moments on an open d shell can be several times too narrow.", "The magnetic orders were compared without spin–orbit coupling, which is strong on W, and can change which is lowest."], "caution": "Some of these results are doubtful; see the notes after them.", "values": {"magnetic_order": "antiferromagnetic", "kind_of_order_is_decided_in_this_method": false, "net_moment_μB_per_formula_unit": 0.0, "site_moments_μB": {"W": [1.06, -1.06], "Cl1": [0.05, -0.05], "Cl2": [0.05, -0.05]}, "with_spin_orbit": {"sizes_of_spin_moments_μB": {"W": 1.04}}, "without_it_on_the_same_k_points": {"sizes_of_spin_moments_μB": {"W": 1.06}}, "list_of_orders": [{"order": "the ground state's order (spins opposed in none of the W–W pairs at 6.48 Å and all at 7.83 Å)", "energy_meV_per_magnetic_atom": -0.1}, {"order": "spins opposed in none of the W–W pairs at 6.48 Å and half at 7.83 Å", "energy_meV_per_magnetic_atom": -0.1}, {"order": "parallel spins", "energy_meV_per_magnetic_atom": 0}, {"order": "spins opposed in all of the W–W pairs at 6.48 Å and all at 7.83 Å", "energy_meV_per_magnetic_atom": 0.2}]}, "structure": {"cell": {"a": 6.482, "b": 8.49, "c": 13.155, "beta": 99.74}, "sites": [["W", "2a", 0, 0, 0], ["C", "4e", 0.0041, 0.1269, 0.6356], ["C", "4e", 0.3228, 0.1634, 0.2337], ["C", "4e", 0.374, 0.1705, 0.548], ["P", "4e", 0.1844, 0.2218, 0.1079], ["H", "4e", 0.0885, 0.5875, 0.9369], ["H", "4e", 0.1004, 0.6762, 0.8157], ["H", "4e", 0.0902, 0.028, 0.6753], ["H", "4e", 0.2093, 0.1139, 0.2774], ["H", "4e", 0.2983, 0.1305, 0.472], ["H", "4e", 0.4, 0.2641, 0.2755], ["H", "4e", 0.4323, 0.0688, 0.5952], ["H", "4e", 0.4381, 0.0736, 0.2243], ["H", "4e", 0.5035, 0.2476, 0.5379], ["Cl", "4e", 0.1853, 0.6947, 0.6068], ["Cl", "4e", 0.2566, 0.5034, 0.3936]], "relaxed_in": "r²SCAN+rVV10", "starting_structure": "a measured one from the Crystallography Open Database"}, "ground_state": {"method": "r²SCAN+rVV10", "program": "dft", "energy_above_hull_meV_per_atom": 5}, "notes_on_the_results": {"notes": ["By their coarse meshes of k-points, the list's energies can be several meV off.", "The lowest orders that were compared lie within 1 meV per magnetic atom of each other, so in this method the crystal would order only below about 10 K, if at all, unless other pairs of spins couple more strongly.", "The magnetic order is undecided, since the lowest states are too close to rank with confidence. One of them has a net moment of 2.0 μB per formula unit, and the values are for another. Spins are parallel out to 6.48 Å, and opposed in all of the W–W pairs at 7.83 Å and in none at 8.49 Å. The spins form alternating (001) layers, 6.5 Å apart. With its spins parallel, the net moment is 2.00 μB per formula unit, which counts the spin outside the spheres too.", "This is the lowest state found from seven collinear starts. The list's distances and energies, per W, are from rougher runs with fewer k-points, on the structure relaxed from parallel spins. With the full k-points, and relaxed only where that promised a gain, this state lies 0.1 meV per W below parallel spins. Relaxing this order promised next to no gain, so its structure is the one to which the parallel start relaxed. In the rougher runs, an opposed order at +0.3 meV per W has a gap in r²SCAN+rVV10 that is 0.06 eV wider than parallel spins'. The list leaves out further states, from +0.2 up."]}}